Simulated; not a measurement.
{"formula": "PdSi4P4", "space_group": "P1", "property": "lattice thermal conductivity", "of": {"temperature_K": 600}, "method": {"name": "the phonons' Boltzmann equation with three-phonon, four-phonon and isotope scattering but none by electrons, and wave-like tunnelling between branches, on forces from r²SCAN", "program": "The DFT code, phono3py 4.13 and FourPhonon 1.3, with our own scripts for the force constants", "known_error": "In our test of r²SCAN near 300 K on 44 crystals that are bonded in three dimensions, it lay typically 13% above single crystals' measured values and 50% above polycrystals', and one in ten was off by a factor of 2. None of those was a metal or a magnet, or held hydrogen."}, "notes": ["The crystal is taken as perfectly ordered, and any mixing of its elements on one kind of site, as in a solid solution, would usually lower the conductivity, and greatly if their masses differ widely.", "The conductivity is a mean over directions, for the perfect lattice as it is at 0 K, whether or not that survives to this temperature.", "The force constants were fitted to the forces in 296 randomly displaced supercells, without the long-range forces of Born charges, which need a gap.", "In r²SCAN the crystal has no gap, or one of under 0.1 eV. Heat that electrons carry, which is most of a good metal's, is left out, and so is their scattering of phonons. In our test, InAs, InSb and black phosphorus, whose calculated gaps are under 0.1 eV, came within 13% of their measured conductivities. Cu, TiC and θ-TaN came within 15% of the lattice's part in published calculations that have that scattering, but W was 4 times as high. Al was about 2 to 3.5 times as high as published even without it. TiN, HfN, TaC and NbC, which were checked for their high values, were 4 to 9 times as high as published lattice parts.", "The strongest bonds set the cubic forces' share, which says little of a loosely held atom.", "The carriers' medians are weighted by the heat that each mode carries, and that of the free path needn't be the product of the other two. These medians follow whichever modes still carry the heat, so more scattering can raise them.", "Branches are counted from the lowest at each wavevector.", "The phonons' mesh has 1,089 wavevectors, and a listed mode's share of the heat is that of all its equivalent wavevectors together. The modes nearest Γ also stand for the longer waves that the mesh misses, so their shares, and those of the lowest frequencies, depend on the mesh.", "Tunnelling between branches is in the conductivity, and is left out of the shares of the heat and of the medians.", "An element's sites are numbered in the order in which the structure lists them.", "The heat capacity and the diffusivity too are the vibrations' alone.", "The supercells' electrons are smeared by 0.2 eV, which weakens any anomaly that comes from the Fermi surface.", "Wavevectors q are in the reciprocal axes of the conventional cell."], "caution": "The crystal's structure or ground state is in some doubt; see the notes after the results.", "values": {"conductivity_W_per_m_K": 5.5, "conductivity_by_axis_W_per_m_K": {"a": 5.2, "b": 5.2, "c": 6.0}, "principal_conductivities_W_per_m_K": [3.6, 6.2, 6.7], "isotopically_pure_conductivity_W_per_m_K": 5.5, "conductivity_in_100_nm_grains_W_per_m_K": 3.3, "conductivity_by_axis_within_one_100_nm_grain_W_per_m_K": {"a": 3.0, "b": 3.1, "c": 3.6}, "frequency_below_which_heat_is_carried_in_100_nm_grains_cm-1": {"50%": 82, "90%": 169}, "percent_of_heat_by_the_lowest_three_branches_in_100_nm_grains": 78, "lattice_thermal_diffusivity_mm2_per_s": 2.5, "isochoric_heat_capacity_MJ_per_m3_K": 2.19, "heat_carriers": {"median_free_path_nm": 62, "median_speed_km_per_s": 3.8, "median_lifetime_ps": 14, "percent_of_heat_capacity_that_carries_half_the_heat": 0.46}, "frequency_below_which_heat_is_carried_cm-1": {"50%": 61, "90%": 137}, "percent_of_heat_by_frequency_cm-1": {"0 to 40": 24, "40 to 60": 25, "60 to 80": 17, "80 to 100": 14, "100 to 120": 7, "120 to 140": 4, "140 to 160": 3, "160 to 180": 2, "over 180": 4}, "percent_of_heat_by_branch": {"1": 24, "2": 40, "3": 23, "4": 3, "5": 2, "6": 2, "7 to 27": 7}, "modes_that_carry_the_most_heat": [{"branch": 1, "at": "q = (0, 0, 1/9)", "equivalent_wavevectors": 2, "frequency_cm-1": 25, "speed_km_per_s": 4.5, "lifetime_ps": 81, "percent_of_heat": 2.7}, {"branch": 3, "at": "q = (0, 0, 1/9)", "equivalent_wavevectors": 2, "frequency_cm-1": 42, "speed_km_per_s": 6.9, "lifetime_ps": 32, "percent_of_heat": 2.6}, {"branch": 3, "at": "q = (1/11, 0, 0)", "equivalent_wavevectors": 2, "frequency_cm-1": 46, "speed_km_per_s": 6.8, "lifetime_ps": 33, "percent_of_heat": 2.4}, {"branch": 3, "at": "q = (0, 1/11, 0)", "equivalent_wavevectors": 2, "frequency_cm-1": 44, "speed_km_per_s": 7.7, "lifetime_ps": 27, "percent_of_heat": 2.2}, {"branch": 2, "at": "q = (1/11, 0, 1/9)", "equivalent_wavevectors": 2, "frequency_cm-1": 35, "speed_km_per_s": 4.9, "lifetime_ps": 50, "percent_of_heat": 2.0}, {"branch": 1, "at": "q = (1/11, 0, 0)", "equivalent_wavevectors": 2, "frequency_cm-1": 27, "speed_km_per_s": 4.2, "lifetime_ps": 68, "percent_of_heat": 1.9}, {"branch": 1, "at": "q = (1/11, 0, 1/9)", "equivalent_wavevectors": 2, "frequency_cm-1": 26, "speed_km_per_s": 3.3, "lifetime_ps": 96, "percent_of_heat": 1.8}, {"branch": 2, "at": "q = (0, 1/11, 0)", "equivalent_wavevectors": 2, "frequency_cm-1": 24, "speed_km_per_s": 4.2, "lifetime_ps": 64, "percent_of_heat": 1.6}], "heat_capacity_weighted_anharmonic_linewidth_percent_of_frequency": 1.7, "cubic_forces_at_classical_thermal_displacements_percent_of_harmonic": 22, "four_phonon_percent_of_heat_carrying_phonons_scattering": 7, "tunnelling_percent_of_conductivity": 3}, "structure": {"cell": {"a": 5.108, "b": 5.97, "c": 6.155, "alpha": 88.27, "beta": 71.89, "gamma": 65.99}, "sites": [["Pd", "1a", 0, 0, 0], ["Si", "1a", 0.2781, 0.3645, 0.3948], ["Si", "1a", 0.4258, 0.6277, 0.8343], ["Si", "1a", 0.7023, 0.7688, 0.2094], ["Si", "1a", 0.8935, 0.0024, 0.6531], ["P", "1a", 0.2005, 0.036, 0.3043], ["P", "1a", 0.4102, 0.2887, 0.7112], ["P", "1a", 0.6371, 0.4297, 0.1046], ["P", "1a", 0.8118, 0.6793, 0.5453]], "relaxed_in": "r²SCAN", "starting_structure": "a calculated one from the Alexandria database"}, "ground_state": {"method": "r²SCAN", "program": "dft", "energy_above_hull_meV_per_atom": 47, "magnetic_order": "none"}, "notes_on_the_results": {"notes": ["The direction of the lowest principal value lies 46° from a.", "The conductivity would be 7% higher without four-phonon scattering, and unchanged in the relaxation-time approximation.", "Our own correction for the longest sound waves, which phono3py's mesh samples poorly, gives 16% of the conductivity.", "The grains' walls are taken to scatter every phonon. The conductivity in grains includes 0.17 W/(m K) of tunnelling, which was calculated again with the walls' scattering added to the modes' widths. The values by axis within one grain include tunnelling.", "Tunnelling isn't calculated again for the mean values without four-phonon scattering and with one isotope of each element, but is held at 0.17 W/(m K).", "By the fitted force constants, the lowest optical mode at Γ is 114 cm⁻¹, with 59% of its kinetic energy on Pd, 24% on P (12% on P2) and 16% on Si; and the lowest mode of the waves that double the cell, at q = (0, 1/2, 0), is 70 cm⁻¹, with 71% of its kinetic energy on Pd, 17% on Si and 12% on P. A mode can be low because its atoms are heavy, so these shares needn't show which atom is held most loosely.", "A separate calculation of its harmonic spectrum, by frozen waves, found no imaginary mode at its own wavevectors.", "The remaining notes are on the crystal's structure and ground state.", "The ground state's bands, in r²SCAN, touch or overlap only slightly, and that functional can close a real gap."]}, "run_times": {"this_property": ["Drawing of randomly displaced supercells: 2 s on 4 vCPUs (AMD EPYC).", "r²SCAN single point, 300 runs: from 6 s (27 atoms, 30 k-points) to 40 s (45 atoms, 4×4×4 k-mesh) on 16 vCPUs, summing to 61 min.", "phono3py and FourPhonon, phonon Boltzmann transport with three-phonon scattering and randomly sampled four-phonon processes, after a fit of force constants to given forces (9 atoms, 1,089 three-phonon q-points): 12 min on 16 vCPUs (AMD EPYC).", "Together these used 20 vCPU-hours."]}}